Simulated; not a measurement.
{"formula": "NaLiGeBr4", "space_group": "Imma", "property": "orbital make-up of the electronic states", "method": {"name": "r²SCAN+rVV10, with Löwdin's projections of the states", "program": "our DFT code", "known_error": "In our tests on 61 crystals, our DFT code and VASP agreed within 0.05 eV on a centre and 1 point on a share nine times in ten, but another choice of orbitals often changes a share by 10 to 60% of itself, and typically moves a centre by 0.1 eV, or by 0.3 for an early metal's d and 0.7 for a metal's p."}, "notes": ["Our DFT code projects the states on free atoms' orbitals, made orthogonal by Löwdin's method, and our own script averages over energy, so counts and shares are approximate.", "A shell's centre is the mean energy of the middle 80% of its filled states, over all its element's atoms, and its marks are the means around their 10% and 90% points. Its count includes its share of the bonds, so a formally empty shell has one too.", "Energies are from the valence-band top, and states are counted down to −17 eV. A shell may have gaps between its marks, so its centre is a mean and needn't be a level. Weight in a distant band can pull a mark far out, and the centre too.", "The shares of the highest filled and the lowest empty state are means over any states that are degenerate with them. Those within 0.3 eV can differ, since a flatter band nearby can outweigh that state.", "The rest of the states lies in shells that aren't named, such as most elements' outer s, or in no orbital, as between the atoms. Most metals' empty p shells aren't projected on, so their neighbours' counts and shares take in part of that weight.", "These states are calculated without spin–orbit coupling, which would split Br 4p.", "The remaining notes are on the crystal's structure and ground state.", "The gap of a halide in r²SCAN+rVV10 is typically 25 to 35% too narrow, by our tests."], "values": {"filled_shells": {"Ge 4s": {"electrons_per_atom": 2.0, "centre_eV": -6.08, "lower_mark_eV": -8.4, "upper_mark_eV": -0.3}, "Ge 4p": {"electrons_per_atom": 1.6, "centre_eV": null, "lower_mark_eV": null, "upper_mark_eV": -2.5}, "Br 4p": {"electrons_per_atom": 5.5, "centre_eV": -2.07, "lower_mark_eV": -3.4, "upper_mark_eV": -1.0}}, "shares_within_0.3_eV_of_the_valence_band_top_percent": {"Br 4p": 75, "Ge 4s": 23, "the rest": 1}, "shares_within_0.3_eV_of_the_conduction_band_bottom_percent": {"Ge 4p": 73, "Br 4p": 12, "the rest": 15}, "shares_of_the_highest_filled_state_percent": {"Br 4p": 77, "Ge 4s": 23, "the rest": 1}, "shares_of_the_lowest_empty_state_percent": {"Ge 4p": 73, "Br 4p": 9, "the rest": 19}}, "structure": {"cell": {"a": 8.086, "b": 8.17, "c": 11.615}, "sites": [["Na", "4c", 0.25, 0.25, 0.25], ["Li", "4e", 0, 0.25, 0.6401], ["Ge", "4a", 0, 0, 0], ["Br", "8h", 0, 0.002, 0.2398], ["Br", "8i", 0.2442, 0.25, 0.9981]], "relaxed_in": "r²SCAN+rVV10", "starting_structure": "a calculated one from the Alexandria database"}, "ground_state": {"method": "r²SCAN+rVV10", "program": "our DFT code", "energy_above_hull_meV_per_atom": 28, "magnetic_order": "none"}, "notes_on_the_results": {"notes": ["Part of Ge 4p lies far down, among the s bands, which pull its lower mark down to −13.2 eV, and can pull its centre too, which comes out at −4.11 eV, so neither is given as a value."]}, "run_times": {"this_property": ["Our DFT code, r²SCAN+rVV10 single point with density of states (14 atoms, 5×5×5 k-mesh, 10×10×10 k-mesh for the density of states): 56 s on 16 vCPUs (Intel Xeon)."]}}